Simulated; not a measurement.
{"series": "dissociative adsorption, as the site changes (reaction: BH₃(g) → BH₂* + H*; crystal: Si; face: (001)-2×1; cover of the other sites: H)", "what_changes": "the site", "about": "These values are gathered from the members' own records, and the series may have further members that aren't given here. A pair of members is compared in the methods that have both. The methods disagree on it if two put it in opposite orders, each by more than any stated margin, and it's otherwise too close to tell if one is within that margin. Signs are counted likewise. A percentage is null where the mean size is within the margin. Agreement between methods doesn't show that they're right.", "quantities": [{"quantity": "the largest rise on the whole way from the reactants to the products, any desorption included, in eV", "methods_and_checks": [{"for": ["at neighbouring atoms of two dimers in one row (bare Si and bare Si)"], "about": "Plane-wave PAW DFT on slabs in the DFT code, with no zero-point terms. A learned potential proposed the structures, r²SCAN+rVV10 converged them, and any other method is a single point on those. This sort of step missed our check against measurements. Against 3 measured activation energies of hydrides' and HCl's sticking on Si(001) and Ge(001), with zero-point terms added and the lowest of our mechanisms for each, r²SCAN+rVV10 was off by 0.33 eV on average (98% of their mean size), and too low in each. On the same structures the error was 0.26 eV (77%) in HSE06-D3(BJ), 0.21 eV (62%) in rev-vdW-DF2, 0.19 eV (57%) in RPBE. An apparent activation energy of sticking is only a rough measure of the saddle's energy from the gas. RPBE has no dispersion term, so can put a state that dispersion binds, as it does a large adsorbed molecule, far too high. The methods' agreement is therefore also counted without it."}, {"for": ["at the two atoms of one dimer (bare Si and bare Si)"], "about": "Plane-wave PAW DFT on slabs in the DFT code, with no zero-point terms. A learned potential proposed the structures, r²SCAN+rVV10 converged them, and any other method is a single point on those. This sort of step missed our check against measurements. Against 3 measured activation energies of hydrides' and HCl's sticking on Si(001) and Ge(001), with zero-point terms added and the lowest of our mechanisms for each, r²SCAN+rVV10 was off by 0.33 eV on average (98% of their mean size), and too low in each. On the same structures the error was 0.26 eV (77%) in HSE06-D3(BJ), 0.21 eV (62%) in rev-vdW-DF2, 0.19 eV (57%) in RPBE. An apparent activation energy of sticking is only a rough measure of the saddle's energy from the gas. RPBE has no dispersion term, so can put a state that dispersion binds, as it does a large adsorbed molecule, far too high. The methods' agreement is therefore also counted without it. A value “on a cluster” is a hybrid's on the slab, corrected to the named method on a cluster that is cut from it, and so isn't independent of that hybrid's."}], "members": [{"member": "at neighbouring atoms of two dimers in one row (bare Si and bare Si)", "note": "No saddle was found.", "r²SCAN+rVV10": 0.0}, {"member": "at the two atoms of one dimer (bare Si and bare Si)", "note": "Its own record lists a doubt. Its path starts with one bond already parted, for which no saddle was located.", "r²SCAN+rVV10": 0.05, "CCSD(T) on a cluster": 0.0, "HSE06-D3(BJ)": 0.06, "rev-vdW-DF2": 0.04, "RPBE": 0.04, "ωB97M-V on a cluster": 0.0}]}, {"quantity": "the reaction energy, in eV", "methods_and_checks": [{"for": ["at neighbouring atoms of two dimers in one row (bare Si and bare Si)"], "about": "Plane-wave PAW DFT on slabs in the DFT code, with no zero-point terms. A learned potential proposed the structures, r²SCAN+rVV10 converged them, and any other method is a single point on those. This sort of step missed our check against measurements. Against 3 measured activation energies of hydrides' and HCl's sticking on Si(001) and Ge(001), with zero-point terms added and the lowest of our mechanisms for each, r²SCAN+rVV10 was off by 0.33 eV on average (98% of their mean size), and too low in each. On the same structures the error was 0.26 eV (77%) in HSE06-D3(BJ), 0.21 eV (62%) in rev-vdW-DF2, 0.19 eV (57%) in RPBE. An apparent activation energy of sticking is only a rough measure of the saddle's energy from the gas. RPBE has no dispersion term, so can put a state that dispersion binds, as it does a large adsorbed molecule, far too high. The methods' agreement is therefore also counted without it."}, {"for": ["at the two atoms of one dimer (bare Si and bare Si)"], "about": "Plane-wave PAW DFT on slabs in the DFT code, with no zero-point terms. A learned potential proposed the structures, r²SCAN+rVV10 converged them, and any other method is a single point on those. This sort of step missed our check against measurements. Against 3 measured activation energies of hydrides' and HCl's sticking on Si(001) and Ge(001), with zero-point terms added and the lowest of our mechanisms for each, r²SCAN+rVV10 was off by 0.33 eV on average (98% of their mean size), and too low in each. On the same structures the error was 0.26 eV (77%) in HSE06-D3(BJ), 0.21 eV (62%) in rev-vdW-DF2, 0.19 eV (57%) in RPBE. An apparent activation energy of sticking is only a rough measure of the saddle's energy from the gas. RPBE has no dispersion term, so can put a state that dispersion binds, as it does a large adsorbed molecule, far too high. The methods' agreement is therefore also counted without it. A value “on a cluster” is a hybrid's on the slab, corrected to the named method on a cluster that is cut from it, and so isn't independent of that hybrid's."}], "members": [{"member": "at neighbouring atoms of two dimers in one row (bare Si and bare Si)", "r²SCAN+rVV10": -2.38, "HSE06-D3(BJ)": -2.4, "rev-vdW-DF2": -2.37, "RPBE": -1.95, "ωB97M-V": -2.61}, {"member": "at the two atoms of one dimer (bare Si and bare Si)", "note": "Its own record lists a doubt.", "r²SCAN+rVV10": -2.3, "CCSD(T) on a cluster": -2.11, "HSE06-D3(BJ)": -2.26, "rev-vdW-DF2": -2.09, "RPBE": -1.78, "ωB97M-V on a cluster": -2.21}], "agreement": {"margin": 0.03, "all methods but RPBE and CCSD(T) on a cluster and ωB97M-V on a cluster": {"on_each_member's_sign": {"agree": 2, "disagree": 0}, "on_each_pair's_order": {"agree": 1, "disagree": 0}}, "all methods": {"on_each_member's_sign": {"agree": 2, "disagree": 0}, "on_each_pair's_order": {"agree": 1, "disagree": 0}}, "HSE06-D3(BJ) against r²SCAN+rVV10": {"on_each_member's_sign": {"agree": 2, "disagree": 0}, "on_each_pair's_order": {"agree": 1, "disagree": 0}, "mean_difference": 0.01, "mean_absolute_difference_as_percent_of_the_mean_size": 1.3, "mean_absolute_difference_in_changes_between_members_as_percent_of_their_mean_size": 75.0}, "rev-vdW-DF2 against r²SCAN+rVV10": {"on_each_member's_sign": {"agree": 2, "disagree": 0}, "on_each_pair's_order": {"agree": 1, "disagree": 0}, "mean_difference": 0.11, "mean_absolute_difference_as_percent_of_the_mean_size": 4.7, "mean_absolute_difference_in_changes_between_members_as_percent_of_their_mean_size": 250.0}, "RPBE against r²SCAN+rVV10": {"on_each_member's_sign": {"agree": 2, "disagree": 0}, "on_each_pair's_order": {"agree": 1, "disagree": 0}, "mean_difference": 0.475, "mean_absolute_difference_as_percent_of_the_mean_size": 20.3, "mean_absolute_difference_in_changes_between_members_as_percent_of_their_mean_size": 112.5}}}]}